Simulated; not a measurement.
{"formula": "CoPSe", "space_group": "Pbca", "property": "Seebeck coefficient against doping and temperature", "of": {"carriers": "holes"}, "method": {"name": "Boltzmann equation at a constant relaxation time, on HSE06's bands with spin–orbit coupling, as our own script fitted them to its levels and r²SCAN's", "program": "The DFT code and BoltzTraP2 26.3.1", "known_error": "In our tests on 16 doped crystals with gaps under 1 eV in r²SCAN, it missed 66 measured coefficients by 20 μV/K in the median, and nine in ten by under 70."}, "notes": ["BoltzTraP2 interpolated the bands from 352 k-points that symmetry leaves distinct, and misses further points near the edges by about 3 meV.", "Each mass is that of one parabolic band with as many holes and the same conductivity or Seebeck coefficient.", "The values without an axis are for grains of all orientations side by side.", "While one sign of carrier conducts, the coefficient depends on how the relaxation time changes with energy, and not on its length. The second set of values has scattering in proportion to the density of states, which in doped crystals missed measurements by more, nearly always falling short, and sometimes had the wrong sign.", "Doping only moves the Fermi level in the static crystal's bands, which is crude at 10²¹ per cm³. Phonon drag and polarons are left out, and whether the crystal can be so doped or so heated isn't calculated."], "caution": "Some of these results are doubtful; see the notes after them.", "structure": {"cell": {"a": 5.577, "b": 5.659, "c": 11.191}, "sites": [["Co", "8c", 0.0135, 0.1787, 0.1198], ["P", "8c", 0.1264, 0.6807, 0.5648], ["Se", "8c", 0.1184, 0.0703, 0.3237]], "relaxed_in": "r²SCAN", "starting_structure": "a calculated one from the Materials Project"}, "values": {"net_doping_per_cm3": [1e+18, 1e+19, 1e+20, 1e+21], "seebeck_coefficient_microvolt_per_K": {"300 K": [509, 314, 138, 50], "600 K": [609, 412, 223, 92], "900 K": [674, 476, 283, 124]}, "seebeck_coefficient_with_scattering_by_density_of_states_microvolt_per_K": {"300 K": [446, 254, 92, 9], "600 K": [541, 344, 156, 28], "900 K": [597, 400, 207, 54]}, "seebeck_coefficient_by_axis_microvolt_per_K": {"a": {"300 K": [512, 317, 143, 46], "600 K": [615, 417, 228, 91], "900 K": [679, 482, 288, 128]}, "b": {"300 K": [516, 321, 145, 42], "600 K": [612, 415, 224, 83], "900 K": [670, 473, 279, 115]}, "c": {"300 K": [498, 303, 126, 65], "600 K": [601, 404, 218, 104], "900 K": [674, 477, 286, 132]}}, "conductivity_over_relaxation_time_1e18_per_ohm_m_s": {"300 K": [0.063, 0.62, 5.9, 40], "600 K": [0.054, 0.54, 5.1, 39], "900 K": [0.046, 0.46, 4.4, 36]}, "conductivity_over_relaxation_time_by_axis_1e18_per_ohm_m_s": {"a": {"300 K": [0.039, 0.39, 3.7, 27], "600 K": [0.035, 0.35, 3.4, 26], "900 K": [0.03, 0.3, 3.0, 24]}, "b": {"300 K": [0.083, 0.83, 8.1, 55], "600 K": [0.075, 0.75, 7.2, 53], "900 K": [0.064, 0.64, 6.2, 48]}, "c": {"300 K": [0.066, 0.65, 5.8, 37], "600 K": [0.052, 0.51, 4.8, 37], "900 K": [0.044, 0.43, 4.2, 35]}}, "undoped_seebeck_coefficient_microvolt_per_K": {"900 K": 315}, "undoped_seebeck_coefficient_with_scattering_by_density_of_states_microvolt_per_K": {"900 K": 409}, "undoped_seebeck_coefficient_by_axis_microvolt_per_K": {"a": {"900 K": 239}, "b": {"900 K": 333}, "c": {"900 K": 344}}, "undoped_conductivity_over_relaxation_time_1e18_per_ohm_m_s": {"900 K": 0.0014}, "undoped_conductivity_over_relaxation_time_by_axis_1e18_per_ohm_m_s": {"a": {"900 K": 0.00097}, "b": {"900 K": 0.0019}, "c": {"900 K": 0.0013}}, "undoped_carriers_of_each_sign_per_cm3": {"900 K": 2e+16}, "fermi_level_below_the_valence_band_top_eV": {"300 K": [-0.09, -0.03, 0.06, 0.24], "600 K": [-0.24, -0.12, 0.02, 0.23], "900 K": [-0.41, -0.23, -0.05, 0.2]}, "conductivity_mass_in_electron_masses": {"300 K": [0.45, 0.45, 0.48, 0.71], "600 K": [0.52, 0.53, 0.55, 0.73], "900 K": [0.61, 0.61, 0.63, 0.79]}, "seebeck_mass_in_electron_masses": {"300 K": [1.1, 1.1, 1.2, 1.7], "600 K": [1.2, 1.2, 1.3, 1.6], "900 K": [1.4, 1.4, 1.4, 1.6]}, "highest_power_factor_over_relaxation_time_1e10_W_per_m_K2_s": {"300 K": 11, "600 K": 32, "900 K": 56}, "doping_at_that_power_factor_per_cm3": {"300 K": 1e+20, "600 K": 9e+20, "900 K": 8e+20}, "seebeck_coefficient_at_that_power_factor_microvolt_per_K": {"300 K": 141, "600 K": 94, "900 K": 139}, "with_a_coefficient_of_at_least_100_microvolt_per_K": {"highest_power_factor_over_relaxation_time_1e10_W_per_m_K2_s": {"600 K": 32}, "doping_at_that_power_factor_per_cm3": {"600 K": 8e+20}, "seebeck_coefficient_at_that_power_factor_microvolt_per_K": {"600 K": 100}}, "gap_of_these_bands_eV": 1.45}, "ground_state": {"method": "r²SCAN", "program": "dft", "energy_above_hull_meV_per_atom": 0, "magnetic_order": "none"}, "notes_on_the_results": {"notes": ["The bands are r²SCAN's, corrected by a fit to HSE06's own levels at 62 k-points. Near the edges the fit misses a point that is left out of it by about 23 meV, on average.", "The bands have a gap of 1.45 eV, against a gap of 0.86 eV in r²SCAN with spin–orbit coupling.", "Within 0.3 eV of their top, the valence bands have maxima at a point near k = (0, 0.32, 0.28) (4 valleys) and at a point near k = (0, 0.33, 0) (2 valleys, 0.27 eV lower). Here k is in the reciprocal axes of the conventional cell. Near the valence band's top the fit misses one of HSE06's own levels by 38 meV, so a valley there may be only the fit's, and the holes' masses and coefficients may be well off. Valleys with a barrier of under 15 meV between them count as one.", "The undoped values hang on the gap, and the coefficient above all on the assumption that electrons and holes have the same relaxation time. At 900 K they hold only for a perfect crystal, since a real one's defects can outnumber so few carriers. At 300 and 600 K the gap is too wide for the sums to give them.", "The highest power factor is sought among the dopings of 10¹⁷ to 10²¹ per cm³ that give the coefficient the carriers' own sign, and leave the Fermi level within 0.5 eV of the gap. At 600 K its coefficient is under 100 μV/K in size, so the carriers' own conduction of heat would leave a poor thermoelectric.", "The remaining notes are on the crystal's structure and ground state.", "At its size, the gap in r²SCAN is typically 20 to 40% too narrow, by our tests, and can be under half the real one."]}, "run_times": {"this_property": ["r²SCAN+SOC single point with band energies, 13 runs (24 atoms, 48 k-points): from 28 s (bands at 4 k-points) to 78 s (bands at 49 k-points) on 16 vCPUs (AMD EPYC), summing to 12 min.", "Gaussian-process model of a hybrid's correction to the bands, 5 runs: 2 to 4 s each on 4 vCPUs (Intel Xeon), summing to 14 s.", "HSE06+SOC single point with band energies, 9 runs (24 atoms, 18 k-points, bands at 6 k-points, light settings): 3.6 to 4.0 min each on 16 vCPUs (AMD EPYC), summing to 35 min.", "BoltzTraP2, band interpolation and Boltzmann transport (24 atoms, 16 bands, 352 irreducible k-points): 13 s on 4 vCPUs (Intel Xeon).", "BoltzTraP2, band interpolation and search for valleys (24 atoms, 16 bands, 352 irreducible k-points): 7 s on 4 vCPUs (Intel Xeon).", "Together these used 12 vCPU-hours."]}}